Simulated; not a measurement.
{"material": "amorphous SiO₂/largely crystalline HfO₂ with an oxide layer of 50% Be and 50% Zr", "family": "dipole layers between amorphous silica and largely crystalline hafnia", "design": {"dopant": "Zr", "codopant": "Be", "share": 50}, "added_cations_1e14_per_cm2": {"Be": 3.63, "Zr": 3.63}, "method": "Learned potentials made this structure. NEP89 quenched the two films, and PET-MAD relaxed them, and then, with every mass set to 25 u, melted the middle of the stack at 5000 K, held it at 3200 K for 4.5 ps, cooled it to 1400 K in 9 ps and then to 100 K, and relaxed it. r²SCAN at 500 eV (PAW, Γ point, dipole correction) then relaxed it for up to 12 steps, towards 0.12 eV/Å. Atoms tagged 0 stayed where the potentials put them, and those tagged 2 moved as one body. The undoped stacks' and crystalline oxides' values were calculated beforehand in the DFT code, with the same PAW files. A threshold shift is the vacuum step of a blank, which is the same stack with a layer of HfO₂, less this stack's.", "check_against_measurements": "This method missed its check: for six elements, differences between mean shifts were 0.32 V off, where 0.25 was allowed and predicting no change gives 0.44. That supports a large change's direction, and not its size. The other quantities are unchecked. No measured shift was compared for Be. No measured shift was compared for Zr.", "limits": "There is no silicon channel, gate metal or fixed charge, and the layer was put at the interface by hand. The potentials have no explicit long-range electrostatics. PET-MAD's energies favour large dipoles more than r²SCAN's do, so it probably exaggerates differences between layers. The slab's free faces can set its gap. The melt's height is fixed by an assumed volume for each oxide, which the added thickness mostly repeats.", "note": "This is one small glass. Its step scatters from glass to glass by 0.6 to 1.2 V, depending on the layer, so only the mean of many is a prediction. A state's shares are as the DFT code divides it among the atoms, and another division would give other shares.", "zero_of_the_shifts": "The blank only adds HfO₂ to HfO₂, which should shift nothing, yet its vacuum step lies 0.26 ± 0.05 V from that of the stack with no layer, for an unknown cause. So the zero of these shifts is unsure by about that much, and those from the blank were mostly more negative than the measured ones.", "threshold_shift_of_all_cells_V": {"mean": 0.034, "standard_error": 0.067, "cells": 128, "mean_from_the_stack_with_no_layer": 0.299}, "r2SCAN": {"vacuum_step_hafnia_less_silica_eV": -2.256, "slab_gap_eV": 3.854, "highest_filled_state_shares": {"O": 0.95, "Si": 0.03, "Hf": 0.0, "Be": 0.02, "Zr": 0.0}, "lowest_empty_state_shares": {"O": 0.4, "Si": 0.0, "Hf": 0.6, "Be": 0.0, "Zr": 0.0}, "threshold_shift_V": 0.648, "largest_force_left_eV_per_angstrom": 0.091, "dopants": {"Be": {"effective_coordination_number": 3.05, "oxygen_bond_angstrom": 1.554, "share_of_its_oxygens_on_Si": 0.78, "share_of_its_oxygens_on_Hf": 0.11}, "Zr": {"effective_coordination_number": 4.69, "oxygen_bond_angstrom": 2.024, "share_of_its_oxygens_on_Si": 0.62, "share_of_its_oxygens_on_Hf": 0.25}}, "Si_O_Si_bridges": 38, "oxygens_on_one_Si": 20, "O_O_bonds": 0}, "structure_from_the_learned_potentials": {"cell_angstrom": [10.5, 10.5, 28.0], "elements": "O O O Si O Si O Si O O O Si Si O Si O Si O O Si O O O Si Si O O O Si Si O Si O Si O Si O Si O Si O O Si O Si O O O O Si O O O O O O O O O O Si O Si O Si O O O O O Si O Hf Hf O Hf O O O O O O Hf O Hf Hf O Hf O Hf O O O O O Hf Hf Hf O O Hf O Hf O O O O Hf Hf O O O Hf O O O Hf O O Hf O O O Hf O O O O O O Hf O Hf O O O Hf O O Hf O O Hf O O O O O Be O Zr O O O O Zr O Be Be Zr O Be Zr O", "tags": "11101001101000111110100100000011100101010110010010110101001111001000111022211212212212111122111211121212112121212212112221222121211121221212122111111111111111111111", "positions_angstrom": [[2.903, 5.6, 9.747], [3.151, 2.614, 14.496], [4.746, 0.98, 15.84], [3.048, 6.274, 8.279], [5.038, 3.764, 9.759], [3.704, 4.766, 5.813], [3.866, 1.414, 7.324], [4.533, 1.76, 14.458], [2.415, 8.746, 16.913], [5.513, 8.206, 5.199], [3.529, 8.84, 14.272], [8.765, 9.824, 6.132], [5.03, 0.634, 8.141], [2.208, 0.648, 5.375], [4.198, 9.594, 12.978], [5.517, 8.848, 12.402], [5.659, 7.288, 8.836], [7.567, 10.037, 11.164], [8.48, 1.503, 9.666], [8.962, 6.721, 6.323], [3.136, 9.549, 11.749], [8.94, 5.704, 7.602], [10.147, 10.12, 5.287], [3.494, 4.106, 10.158], [7.987, 1.631, 8.118], [7.657, 6.452, 5.352], [0.04, 3.918, 8.76], [5.44, 9.821, 7.249], [5.764, 9.775, 5.642], [8.961, 4.293, 8.399], [4.499, 0.64, 13.275], [6.674, 8.711, 11.232], [0.68, 1.355, 9.044], [3.611, 1.467, 5.724], [2.461, 5.691, 5.21], [2.29, 9.087, 15.296], [8.666, 0.412, 7.321], [8.904, 0.204, 10.559], [1.766, 6.825, 7.457], [0.687, 10.25, 8.907], [6.324, 6.992, 7.396], [7.853, 4.346, 9.588], [5.31, 5.74, 15.065], [6.371, 1.542, 8.191], [6.106, 6.777, 5.791], [0.728, 8.389, 12.369], [8.414, 3.063, 7.469], [5.112, 5.533, 5.388], [4.403, 0.22, 9.547], [1.471, 6.856, 5.848], [6.169, 8.546, 9.704], [1.8, 9.592, 9.911], [4.819, 0.511, 5.047], [5.788, 7.261, 15.528], [8.879, 8.308, 6.728], [6.551, 4.367, 11.833], [3.632, 4.993, 7.434], [3.628, 3.132, 5.401], [3.356, 3.994, 11.762], [9.784, 9.727, 9.572], [0.583, 7.27, 13.5], [7.516, 7.449, 11.791], [1.202, 9.896, 5.794], [1.726, 8.403, 5.314], [6.382, 4.585, 10.286], [1.096, 9.805, 7.398], [4.09, 7.516, 8.477], [7.354, 10.024, 5.315], [9.74, 0.672, 11.841], [2.449, 3.056, 9.521], [0.853, 2.844, 9.685], [10.402, 6.494, 5.581], [4.262, 9.437, 22.519], [9.518, 9.432, 22.531], [5.408, 0.684, 22.953], [3.236, 9.308, 18.738], [9.713, 7.695, 19.004], [0.482, 2.432, 21.135], [7.172, 7.791, 19.266], [5.734, 5.936, 21.134], [5.404, 4.186, 22.948], [4.995, 9.692, 17.924], [4.258, 5.933, 22.518], [8.264, 2.432, 20.948], [8.688, 2.325, 18.837], [1.6, 0.684, 21.417], [1.78, 4.172, 19.312], [0.55, 7.585, 17.448], [4.024, 5.664, 14.125], [6.074, 7.841, 17.498], [0.485, 9.434, 21.136], [8.26, 5.935, 20.948], [2.424, 0.622, 19.078], [9.976, 9.264, 16.971], [4.314, 4.361, 18.994], [1.594, 7.682, 21.413], [5.942, 4.011, 17.828], [6.18, 0.773, 17.203], [7.436, 9.469, 17.132], [2.968, 0.688, 22.892], [8.888, 10.144, 15.462], [0.162, 7.678, 22.946], [8.479, 5.953, 18.848], [5.404, 7.684, 22.95], [7.326, 2.585, 17.353], [7.174, 4.222, 19.405], [8.222, 0.684, 22.91], [3.096, 5.912, 18.845], [4.259, 2.433, 22.521], [7.195, 0.663, 19.21], [3.007, 5.93, 20.93], [1.908, 0.129, 15.256], [1.596, 4.182, 21.414], [3.013, 9.445, 20.931], [9.636, 4.166, 19.061], [5.74, 9.437, 21.14], [3.14, 2.526, 18.791], [7.396, 0.958, 15.439], [2.965, 4.185, 22.887], [9.516, 2.429, 22.531], [0.479, 5.931, 21.131], [9.844, 5.935, 17.187], [8.219, 7.684, 22.904], [6.85, 4.184, 21.43], [0.161, 4.181, 22.949], [8.051, 8.874, 14.334], [3.012, 2.432, 20.93], [10.042, 1.017, 14.542], [2.965, 7.686, 22.882], [10.166, 2.62, 16.91], [8.687, 9.52, 18.843], [4.404, 7.36, 18.528], [9.514, 5.93, 22.53], [9.758, 0.677, 18.97], [8.218, 4.183, 22.904], [8.268, 9.442, 20.948], [0.536, 4.268, 17.631], [0.166, 0.681, 22.951], [6.97, 5.931, 17.539], [6.854, 0.685, 21.434], [1.872, 5.898, 17.265], [5.738, 2.434, 21.14], [6.849, 7.685, 21.431], [4.959, 2.129, 18.179], [1.852, 7.729, 19.22], [0.798, 3.308, 14.065], [9.598, 6.686, 13.804], [1.063, 8.0, 14.977], [1.656, 9.076, 11.437], [5.932, 6.08, 9.844], [7.706, 7.064, 13.687], [6.674, 5.296, 14.235], [5.814, 2.733, 14.145], [1.465, 5.984, 13.188], [2.175, 2.948, 17.09], [1.191, 1.953, 15.519], [4.961, 4.779, 16.304], [6.739, 3.925, 13.256], [3.293, 10.047, 10.233], [9.885, 2.365, 12.86], [8.123, 2.992, 13.543], [7.223, 2.14, 14.474], [2.621, 4.434, 13.463], [0.35, 3.045, 11.212]]}, "structure_after_r2SCAN": {"cell_angstrom": [10.5, 10.5, 28.0], "elements": "O O O Si O Si O Si O O O Si Si O Si O Si O O Si O O O Si Si O O O Si Si O Si O Si O Si O Si O Si O O Si O Si O O O O Si O O O O O O O O O O Si O Si O Si O O O O O Si O Hf Hf O Hf O O O O O O Hf O Hf Hf O Hf O Hf O O O O O Hf Hf Hf O O Hf O Hf O O O O Hf Hf O O O Hf O O O Hf O O Hf O O O Hf O O O O O O Hf O Hf O O O Hf O O Hf O O Hf O O O O O Be O Zr O O O O Zr O Be Be Zr O Be Zr O", "tags": "11101001101000111110100100000011100101010110010010110101001111001000111022211212212212111122111211121212112121212212112221222121211121221212122111111111111111111111", "positions_angstrom": [[2.924, 5.604, 9.749], [3.634, 2.673, 14.433], [5.263, 0.991, 15.744], [3.048, 6.274, 8.279], [5.111, 3.801, 9.654], [3.704, 4.766, 5.813], [3.866, 1.414, 7.324], [4.983, 1.764, 14.366], [2.997, 8.927, 16.824], [5.513, 8.206, 5.199], [3.96, 8.851, 14.21], [8.765, 9.824, 6.132], [5.03, 0.634, 8.141], [2.208, 0.648, 5.375], [4.515, 9.617, 12.878], [5.768, 8.786, 12.311], [5.675, 7.306, 8.832], [7.722, 10.058, 11.152], [8.537, 1.538, 9.651], [8.962, 6.721, 6.323], [3.342, 9.582, 11.748], [8.94, 5.704, 7.602], [10.147, 10.12, 5.287], [3.568, 4.109, 10.062], [7.987, 1.631, 8.118], [7.657, 6.452, 5.352], [0.04, 3.918, 8.76], [5.44, 9.821, 7.249], [5.764, 9.775, 5.642], [8.961, 4.293, 8.399], [4.872, 0.657, 13.175], [6.912, 8.682, 11.143], [0.759, 1.373, 9.013], [3.611, 1.467, 5.724], [2.461, 5.691, 5.21], [2.76, 9.203, 15.22], [8.666, 0.412, 7.321], [9.026, 0.279, 10.557], [1.766, 6.825, 7.457], [0.774, 10.268, 8.913], [6.324, 6.992, 7.396], [7.887, 4.385, 9.599], [5.832, 5.861, 14.964], [6.371, 1.542, 8.191], [6.106, 6.777, 5.791], [0.963, 8.448, 12.408], [8.414, 3.063, 7.469], [5.112, 5.533, 5.388], [4.487, 0.258, 9.578], [1.471, 6.856, 5.848], [6.318, 8.551, 9.643], [1.91, 9.65, 9.933], [4.819, 0.511, 5.047], [6.398, 7.381, 15.363], [8.879, 8.308, 6.728], [6.558, 4.358, 11.807], [3.632, 4.993, 7.434], [3.628, 3.132, 5.401], [3.483, 3.929, 11.667], [9.885, 9.764, 9.594], [0.98, 7.322, 13.535], [7.837, 7.465, 11.693], [1.202, 9.896, 5.794], [1.726, 8.403, 5.314], [6.414, 4.617, 10.266], [1.096, 9.805, 7.398], [4.09, 7.516, 8.477], [7.354, 10.024, 5.315], [9.888, 0.771, 11.821], [2.547, 3.084, 9.36], [0.962, 2.876, 9.589], [10.402, 6.494, 5.581], [5.022, 9.622, 22.385], [10.278, 9.617, 22.397], [6.168, 0.869, 22.819], [3.904, 9.48, 18.612], [10.396, 7.877, 18.922], [1.242, 2.617, 21.0], [7.856, 7.964, 19.117], [6.494, 6.121, 21.0], [6.164, 4.372, 22.814], [5.673, 9.851, 17.852], [5.018, 6.118, 22.384], [9.024, 2.617, 20.814], [9.372, 2.515, 18.65], [2.359, 0.869, 21.282], [2.483, 4.358, 19.175], [1.19, 7.756, 17.363], [4.562, 5.716, 14.015], [6.742, 7.996, 17.353], [1.245, 9.619, 21.002], [9.02, 6.121, 20.813], [3.102, 0.802, 18.976], [10.575, 9.429, 16.87], [5.013, 4.515, 18.912], [2.354, 7.868, 21.278], [6.61, 4.188, 17.704], [6.783, 0.932, 17.05], [8.065, 9.627, 16.983], [3.728, 0.874, 22.758], [9.423, 10.21, 15.328], [0.921, 7.863, 22.812], [9.162, 6.137, 18.714], [6.164, 7.869, 22.815], [7.957, 2.746, 17.181], [7.882, 4.389, 19.251], [8.982, 0.869, 22.775], [3.798, 6.073, 18.695], [5.019, 2.618, 22.387], [7.886, 0.844, 19.056], [3.767, 6.116, 20.795], [2.402, 0.239, 15.112], [2.356, 4.367, 21.28], [3.773, 9.63, 20.797], [10.336, 4.359, 18.969], [6.499, 9.622, 21.005], [3.804, 2.704, 18.647], [7.931, 1.043, 15.271], [3.725, 4.37, 22.753], [10.276, 2.615, 22.397], [1.239, 6.116, 20.997], [10.491, 6.114, 17.08], [8.979, 7.87, 22.77], [7.61, 4.37, 21.296], [0.921, 4.366, 22.814], [8.617, 8.945, 14.186], [3.772, 2.617, 20.796], [10.562, 1.143, 14.483], [3.725, 7.871, 22.747], [10.747, 2.799, 16.873], [9.358, 9.713, 18.702], [5.079, 7.526, 18.355], [10.274, 6.115, 22.396], [10.433, 0.859, 18.851], [8.978, 4.368, 22.77], [9.028, 9.627, 20.814], [1.194, 4.454, 17.524], [0.926, 0.866, 22.817], [7.651, 6.106, 17.391], [7.614, 0.87, 21.299], [2.524, 6.075, 17.153], [6.498, 2.619, 21.006], [7.609, 7.87, 21.297], [5.601, 2.316, 17.995], [2.565, 7.885, 19.116], [1.267, 3.438, 14.024], [10.031, 6.659, 13.839], [1.504, 8.111, 14.982], [1.859, 9.118, 11.447], [5.94, 6.126, 9.884], [8.158, 7.135, 13.592], [7.167, 5.335, 14.145], [6.247, 2.759, 14.068], [1.972, 6.12, 13.235], [2.767, 3.085, 16.977], [1.719, 2.077, 15.432], [5.489, 5.023, 16.295], [7.079, 3.984, 13.158], [3.398, 10.075, 10.243], [10.283, 2.446, 12.817], [8.513, 3.107, 13.383], [7.674, 2.205, 14.315], [3.08, 4.519, 13.422], [0.606, 3.104, 11.15]]}, "run_times": ["melt and quench of 2 cells with the learned potential PET-MAD, 64 runs (164 atoms): 2,131 to 5,766 s each on 4 vCPUs (AMD EPYC, Intel Xeon).", "r²SCAN relaxation, 128 runs (164 atoms): 101 to 643 s each on 16 vCPUs (AMD EPYC, Intel Xeon).", "HSE06 single point, 4 runs (164 atoms): 531 to 794 s each on 16 vCPUs (AMD EPYC, Intel Xeon)."]}